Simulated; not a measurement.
{"formula": "Ba3Bi2", "space_group": "P-3m1", "property": "spin–orbit splittings at the band edges", "method": {"name": "r²SCAN with spin–orbit coupling", "program": "dft", "known_error": "In our tests on 11 semiconductors with no atom heavier than tellurium, r²SCAN's split-off energies were typically 5% under the measured ones (in Carrier and Wei, arXiv:cond-mat/0403409), while its gaps are usually too narrow, and its spin splittings have had only one test against measurement (Sakano et al., arXiv:1205.3005)."}, "notes": ["The bands, and so the gap, were made self-consistent with spin–orbit coupling, with no atom moved.", "The crystal has an inversion, which with time reversal keeps every level twofold, so no band's spins are split.", "The remaining notes are on the crystal's structure and ground state.", "The ground state's two gaps alone don't show whether spin–orbit coupling has inverted the bands.", "Without spin–orbit coupling, the gap in r²SCAN+rVV10 of a compound of Pb, Bi or Po can be far wider than the real one, as it is in PbTe and Bi₂Te₃.", "With spin–orbit coupling a gap in r²SCAN+rVV10 is usually too narrow, unless the bands are inverted, so it needn't be nearer the real one than the gap without."], "caution": "Some of these results are doubtful; see the notes after them.", "values": {"r²SCAN_gap_without_the_coupling_eV": 0.43, "r²SCAN_gap_with_the_coupling_eV": 0.26, "valence_top_at": "Γ", "conduction_bottom_at": "K", "valence_spin_splitting_meV": 0, "valence_spin_splitting_coefficient_α_eV_Å": 0, "conduction_spin_splitting_meV": 0, "conduction_spin_splitting_coefficient_α_eV_Å": 0}, "structure": {"cell": {"a": 5.972, "c": 7.439}, "sites": [["Ba", "1a", 0, 0, 0], ["Ba", "2d", "1/3", "2/3", 0.304], ["Bi", "2d", "1/3", "2/3", 0.7883]], "relaxed_in": "r²SCAN+rVV10", "starting_structure": "a calculated one from the Alexandria database"}, "ground_state": {"method": "r²SCAN+rVV10", "program": "dft", "energy_above_hull_meV_per_atom": 21, "magnetic_order": "none"}, "notes_on_the_results": {"notes": ["In so narrow a gap the coupling may have inverted the bands, which this calculation doesn't check.", "Without the coupling, the valence edge at Γ has three levels within 1.06 eV. With it, the second pair of levels there lies 862 meV lower than the first, and the third 1.64 eV lower. The closest fit to one threefold level has a split-off energy of 961 meV. That doesn't count as a value, since levels so far apart may be unrelated, and fit by chance.", "Without the coupling, the conduction edge isn't a threefold level that lies clear of the other bands, so it gets no split-off energy.", "The remaining notes are on the crystal's structure and ground state.", "The crystal's relaxation began in space group C2/m with 15 atoms in the primitive cell, and ended within 0.03 Å of the higher symmetry of space group P-3m1.", "The crystal lies 21 meV per atom above another structure of this formula, one built by analogy with a form of Ba₃P₂, in space group I-42d."]}, "run_times": {"this_property": ["r²SCAN single point, 2 runs (5 atoms): 3 s (48 k-points) and 7 s (240 k-points) on 4 vCPUs (Intel Xeon).", "r²SCAN single point with band energies, 2 runs (5 atoms, 135 k-points): 5 s (bands at 6 k-points) and 10 s (bands at 75 k-points) on 4 vCPUs (Intel Xeon).", "r²SCAN+SOC single point with band energies (5 atoms, 100 k-points, with a search for the band edges over many further k-points): 14 s on 16 vCPUs (AMD EPYC).", "Together these used 5.4 vCPU-minutes."]}}